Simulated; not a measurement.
{"formula": "RbCdBrCl2", "space_group": "P4/mmm", "property": "Bader charges", "method": {"name": "r²SCAN+rVV10, with Bader's analysis of the density", "program": "our DFT code", "known_error": "In our tests on over 100 crystals, our DFT code's and VASP's mean charges of an element differed by 0.01 e in the median, and by about 0.3 e at most, in perchlorates, where our DFT code's match a calculation with all the electrons."}, "notes": ["A Bader charge is not an oxidation state: in a salt it's usually smaller, and in an alloy it also counts how the atoms share the space.", "Our own script averages the atoms' charges, and gives any maximum of the density on a bond between two like atoms of a non-metal or metalloid to those atoms.", "The remaining notes are on the crystal's structure and ground state.", "The gap of a halide in r²SCAN+rVV10 is typically 25 to 35% too narrow, by our tests."], "values": {"mean_charges_e": {"Rb": 0.89, "Cd": 1.2, "Br": -0.67, "Cl": -0.71}, "mean_basin_volumes_Å3": {"Rb": 30.1, "Cd": 15.5, "Br": 37.0, "Cl": 32.0}}, "structure": {"cell": {"a": 5.182, "c": 5.461}, "sites": [["Rb", "1a", 0, 0, 0], ["Cd", "1d", 0.5, 0.5, 0.5], ["Br", "1c", 0.5, 0.5, 0], ["Cl", "2e", 0, 0.5, 0.5]], "relaxed_in": "r²SCAN+rVV10", "starting_structure": "a calculated one from the Alexandria database"}, "ground_state": {"method": "r²SCAN+rVV10", "program": "our DFT code", "energy_above_hull_meV_per_atom": 36, "magnetic_order": "none"}, "run_times": {"this_property": ["Our DFT code, r²SCAN+rVV10 single point with Bader charges (5 atoms, 250 k-points): 10 s on 4 vCPUs (Intel Xeon)."]}}